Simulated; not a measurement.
{"formula": "LiAgF6", "space_group": "R-3", "property": "spin–orbit splittings at the band edges", "method": {"name": "r²SCAN with spin–orbit coupling", "program": "dft", "known_error": "In our tests on 11 semiconductors with no atom heavier than tellurium, r²SCAN's split-off energies were typically 5% under the measured ones (in Carrier and Wei, arXiv:cond-mat/0403409), while its gaps are usually too narrow, and its spin splittings have had only one test against measurement (Sakano et al., arXiv:1205.3005)."}, "notes": ["The bands, and so the gap, were made self-consistent with spin–orbit coupling, with no atom moved.", "The crystal has an inversion, which with time reversal keeps every level twofold, so no band's spins are split.", "Coordinates of k are in the reciprocal axes of the conventional cell.", "The remaining notes are on the crystal's structure and ground state.", "In our tests on oxides and fluorides of Cu or Ag that is beyond divalent, the gap in r²SCAN was typically 45 to 65% narrower than HSE06's, which may itself be too wide."], "structure": {"cell": {"a": 4.937, "c": 13.52}, "sites": [["Li", "3a", 0, 0, 0], ["Ag", "3b", 0, 0, 0.5], ["F", "18f", 0.0121, 0.318, 0.5814]], "relaxed_in": "r²SCAN", "starting_structure": "a calculated one from the Alexandria database"}, "values": {"r²SCAN_gap_without_the_coupling_eV": 1.8, "r²SCAN_gap_with_the_coupling_eV": 1.81, "valence_top_at": "zone-boundary point k = (0, 0.5, 1)", "conduction_bottom_at": "near k = (0.4, −0.15, 0.85)", "valence_spin_splitting_meV": 0, "valence_spin_splitting_coefficient_α_eV_Å": 0, "conduction_spin_splitting_meV": 0, "conduction_spin_splitting_coefficient_α_eV_Å": 0}, "ground_state": {"method": "r²SCAN", "program": "dft", "energy_above_hull_meV_per_atom": 0, "magnetic_order": "none"}, "notes_on_the_results": {"notes": ["Without the coupling, neither edge is a threefold level that lies clear of the other bands, so no split-off energy is given."]}, "run_times": {"this_property": ["r²SCAN+SOC single point with band energies (8 atoms, 100 k-points, with a search for the band edges over many further k-points): 9 s on 16 vCPUs (Intel Xeon)."]}}